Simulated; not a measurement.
{"formula": "VWMnCo9", "space_group": "R3m", "property": "plasma frequency and Fermi velocity", "method": {"name": "r²SCAN", "program": "The DFT code and BoltzTraP2 26.3.1", "known_error": "In our tests on 28 metals, its plasma frequencies missed the measured ones by 13% in the median and were mostly too high, most of all in the magnets Fe and FeSn, at 1.7 and 2.6 times the measured."}, "notes": ["BoltzTraP2 interpolated the bands from 168 irreducible k-points. The sums over the Fermi surface are at 300 K, without spin–orbit coupling. The plasma frequency is Drude's, unscreened. All electrons are taken to have one mean free path λ, which isn't calculated. Correlations that make electrons heavier are left out.", "These are the figures of the magnetic order that is given, and can change much with that order.", "The remaining notes are on the crystal's structure and ground state.", "r²SCAN puts the magnetic metals Cr, Fe and Co too low in energy beside many of their compounds, so one that has been made can seem unstable, most of all where that element is among its competing phases.", "r²SCAN can give a metal moments that are too large, or that the real one lacks, and can choose the wrong order."], "structure": {"cell": {"a": 5.036, "c": 18.652}, "sites": [["V", "3a", 0, 0, 0], ["W", "3a", 0, 0, 0.2149], ["Mn", "3a", 0, 0, 0.7759], ["Co", "9b", 0.1639, 0.8361, 0.5555], ["Co", "9b", 0.1664, 0.8336, 0.3289], ["Co", "9b", 0.1718, 0.8282, 0.1067]], "relaxed_in": "r²SCAN", "starting_structure": "a calculated one, made by putting other elements into a structure from the Materials Project or the Crystallography Open Database and relaxing it with the learned potential PET-OMat"}, "values": {"plasma_frequency_eV": 2.88, "rms_fermi_velocity_1e5_m_per_s": 2.19, "resistivity_times_mean_free_path_1e-16_ohm_m2": 15.4, "lowest_plasma_frequency_eV": 2.33, "highest_plasma_frequency_eV": 3.11, "resistivity_times_mean_free_path_along_best_axis_1e-16_ohm_m2": 14.2, "resistivity_times_mean_free_path_along_worst_axis_1e-16_ohm_m2": 18.6, "spin_polarisation_of_current_percent": 5}, "ground_state": {"method": "r²SCAN", "program": "dft", "energy_above_hull_meV_per_atom": 152, "magnetic_order": "ferrimagnetic"}, "notes_on_the_results": {"notes": ["The plasma frequency is 3.11 eV in the ab plane and 2.33 along c, with a root mean square of 2.88.", "The resistivity times λ is 14.2 × 10⁻¹⁶ Ω m² in the ab plane and 18.6 along c, with a harmonic mean of 15.4.", "The mean plasma frequency is 2.09 eV for the majority spin and 1.98 eV for the minority spin, which add in squares. In these sums the two spins have 0.18 and 0.57 states per eV and atom, with root-mean-square velocities of 3.25 and 1.73 × 10⁵ m/s. With one relaxation time, the current's spin polarisation is 5%, in favour of the majority spin."]}, "run_times": {"this_property": ["r²SCAN single point with band energies, 3 runs (12 atoms, 700 k-points, spin-polarised): from 24 s (bands at 72 k-points) to 79 s (bands at 168 k-points) on 16 vCPUs, summing to 2.7 min.", "BoltzTraP2, band interpolation and Boltzmann transport, 2 runs (12 atoms, 18 bands): 6 s (72 irreducible k-points) and 7 s (168 irreducible k-points) on 4 vCPUs (AMD EPYC).", "Together these used 44 vCPU-minutes."]}}